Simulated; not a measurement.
{"material": "amorphous Y₀.₆Be₀.₄O₁.₃ on GaN", "family": "amorphous insulators on GaN and silicon carbide", "design": {"channel": "GaN", "host": "Y", "guest": "Be", "share": 0.4, "nitrogen": 0}, "what": "one cell of amorphous Y₀.₆Be₀.₄O₁.₃", "formula": "Be20Y30O65", "method": "Quenched from the melt with the learned potential PET-MAD, which also gave the vibrations, and relaxed with its cell in r²SCAN (our DFT code). The gap with vibrations is from one snapshot, so its difference from the gap at rest is noisy. A gap is at Γ. It passes over one filled level for every 20 anions, and up to as many empty ones that are spread over fewer than ten atoms. The optical permittivity is from r²SCAN in VASP.", "check_against_measurements": {"summary": "Barriers for holes were compared with 18 photoemission values from three groups, mostly of simple oxides on GaN. A change of insulator within one group's values was 0.63 eV off, against 1.03 eV for predicting no change, but among the metal oxides alone it was hardly better than predicting no change. Barriers for electrons failed the same check (1.6 eV off, no better than no change), and oxynitrides, the interface's own dipole and the other properties are unchecked.", "properties": {"barrier for holes": {"bar": "missed, with an error in a change of 0.63 eV, where 0.5 was allowed and predicting no change gives 1.03", "least_change_taken_as_resolved": "0.65 eV"}}, "failed": {"barrier for electrons": "an error in a change of 1.63 eV, against a bar of 0.50 and 1.60 for predicting no change"}}, "known_limit": "Against 12 measured cases on GaN and SiC, ten of this method's conduction edges were within about 0.8 eV, as often high as low. MgO's was about 3 eV too low, and that of an oxide of Al and Ti 1.5 eV too high. So a change in the barrier for electrons between insulators was no better than predicting none.", "caveats": ["By our own rule, a cell is partly crystallised if its cations' strongest Bragg peak is over half a perfect crystal's. Glassy ones have 0.15 to 0.4 of it, and some lie between.", "The hybrid's gaps of these glasses can miss those of real films by about 2 eV either way. Silica's is 9.9 eV against a measured 8.9 (Afanas'ev and Stesmans, 2000), and MgO's barriers on GaN are 2.3 eV for holes and 0.1 for electrons, against a measured 1.2 and 2.8 (Supardan and colleagues, 2019)."], "quench_ps": 14.4, "partly_crystallised": false, "density_g_cm3": 4.444, "optical_permittivity_zz": 3.525, "gap_ev": {"r2scan": 4.487, "hse06": 5.518, "dielectric_dependent_pbe0": 6.572, "dielectric_dependent_pbe0_with_vibrations": 6.261}, "cations": {"Be": {"anions_around": 3.6, "median_bond_angstrom": 1.611}, "Y": {"anions_around": 6.733, "median_bond_angstrom": 2.307}}, "largest_force_left_ev_angstrom": 0.031, "structure_from_learned_potential": {"lattice_angstrom": [[11.346, 0.0, 0.0], [0.0, 11.346, 0.0], [0.0, 0.0, 11.346]], "sites_fractional": [["O", 0.2989, 0.791, 0.3663], ["O", 0.0633, 0.7001, 0.4208], ["Y", 0.796, 0.5422, 0.5471], ["O", 0.5422, 0.8642, 0.8233], ["Y", 0.9394, 0.1472, 0.9013], ["Be", 0.9777, 0.5916, 0.3724], ["Be", 0.0894, 0.5058, 0.1381], ["Y", 0.2187, 0.2873, 0.757], ["O", 0.5646, 0.1388, 0.2943], ["Y", 0.0971, 0.2062, 0.2083], ["O", 0.7819, 0.0575, 0.5145], ["Y", 0.7156, 0.2226, 0.7067], ["Y", 0.4664, 0.8361, 0.0172], ["O", 0.9845, 0.7788, 0.0832], ["Be", 0.4358, 0.6024, 0.2171], ["Y", 0.807, 0.6902, 0.0537], ["Be", 0.1103, 0.8069, 0.4981], ["O", 0.5176, 0.2844, 0.0329], ["O", 0.1639, 0.1451, 0.3801], ["Be", 0.0624, 0.0407, 0.4332], ["O", 0.7837, 0.8315, 0.8283], ["Be", 0.306, 0.0139, 0.8105], ["O", 0.6234, 0.0473, 0.7246], ["Be", 0.5398, 0.0087, 0.8373], ["O", 0.8328, 0.6145, 0.368], ["O", 0.7691, 0.4226, 0.7843], ["Be", 0.8937, 0.062, 0.6067], ["Y", 0.424, 0.7165, 0.4962], ["O", 0.7696, 0.7909, 0.2202], ["O", 0.6792, 0.3733, 0.3642], ["O", 0.0203, 0.1073, 0.5505], ["O", 0.1373, 0.9053, 0.1918], ["O", 0.5341, 0.8881, 0.5117], ["Be", 0.3331, 0.5451, 0.6854], ["O", 0.3113, 0.9292, 0.9305], ["O", 0.4183, 0.0981, 0.8061], ["O", 0.1248, 0.7748, 0.6339], ["O", 0.2632, 0.1108, 0.1416], ["O", 0.0488, 0.3153, 0.8957], ["Y", 0.4551, 0.0538, 0.6133], ["Y", 0.9638, 0.762, 0.7593], ["Y", 0.1119, 0.9832, 0.6653], ["Y", 0.1186, 0.5664, 0.5768], ["Y", 0.6187, 0.9139, 0.3191], ["O", 0.7558, 0.212, 0.9113], ["O", 0.9506, 0.9915, 0.3637], ["O", 0.2123, 0.5735, 0.7475], ["O", 0.4925, 0.6765, 0.3173], ["Y", 0.9821, 0.2942, 0.5156], ["O", 0.3805, 0.0825, 0.433], ["Y", 0.3811, 0.1495, 0.9965], ["Be", 0.3962, 0.7724, 0.2678], ["Y", 0.7025, 0.3861, 0.9778], ["O", 0.8157, 0.9914, 0.0029], ["O", 0.7479, 0.0304, 0.2328], ["O", 0.1455, 0.9345, 0.4699], ["O", 0.5363, 0.0234, 0.9872], ["O", 0.0782, 0.3807, 0.66], ["Y", 0.2827, 0.7559, 0.7888], ["Be", 0.274, 0.1708, 0.4607], ["O", 0.395, 0.4252, 0.7367], ["Y", 0.1378, 0.7249, 0.2407], ["O", 0.1489, 0.6077, 0.0621], ["Y", 0.8423, 0.4302, 0.2568], ["O", 0.5735, 0.2339, 0.5472], ["O", 0.981, 0.9554, 0.8498], ["O", 0.2724, 0.3171, 0.9467], ["O", 0.7949, 0.3257, 0.5478], ["Y", 0.4089, 0.4606, 0.9611], ["O", 0.9339, 0.2647, 0.3188], ["O", 0.9471, 0.628, 0.9118], ["O", 0.3033, 0.9377, 0.6911], ["Y", 0.7003, 0.8769, 0.6304], ["Be", 0.0506, 0.6941, 0.9845], ["O", 0.0194, 0.5566, 0.2405], ["O", 0.014, 0.0939, 0.08], ["Be", 0.1443, 0.3386, 0.9885], ["O", 0.4505, 0.8906, 0.2152], ["O", 0.4059, 0.2968, 0.3641], ["O", 0.8003, 0.5073, 0.0889], ["Y", 0.9546, 0.4652, 0.806], ["Be", 0.6582, 0.3489, 0.5023], ["Be", 0.2763, 0.654, 0.0486], ["Y", 0.54, 0.3368, 0.2274], ["Be", 0.4641, 0.1733, 0.3756], ["Be", 0.8622, 0.9431, 0.4628], ["Be", 0.8536, 0.9271, 0.8948], ["O", 0.603, 0.4629, 0.5671], ["O", 0.1816, 0.0952, 0.8219], ["O", 0.4237, 0.6602, 0.6859], ["Y", 0.9119, 0.9412, 0.1812], ["Be", 0.6561, 0.8163, 0.8792], ["O", 0.2928, 0.222, 0.5865], ["O", 0.9418, 0.5961, 0.6643], ["Y", 0.7567, 0.1762, 0.3589], ["O", 0.1209, 0.7758, 0.8941], ["O", 0.9824, 0.4787, 0.4544], ["O", 0.6387, 0.7565, 0.9972], ["O", 0.8862, 0.1472, 0.7159], ["O", 0.769, 0.8386, 0.4368], ["Be", 0.7946, 0.7419, 0.3431], ["Y", 0.2777, 0.9821, 0.2998], ["O", 0.1114, 0.3758, 0.1144], ["O", 0.9113, 0.9145, 0.6127], ["O", 0.3316, 0.6919, 0.1677], ["Y", 0.1308, 0.9474, 0.9972], ["O", 0.698, 0.6821, 0.6417], ["O", 0.4487, 0.4899, 0.1529], ["Y", 0.4232, 0.3722, 0.5421], ["Y", 0.5839, 0.5597, 0.7344], ["Y", 0.6819, 0.115, 0.0681], ["O", 0.578, 0.5102, 0.9143], ["O", 0.7295, 0.2868, 0.1578], ["O", 0.3138, 0.5382, 0.533], ["O", 0.3612, 0.6624, 0.9479]]}, "structure_after_r2scan": {"lattice_angstrom": [[11.078, -0.078, -0.115], [-0.078, 11.409, 0.109], [-0.115, 0.109, 11.496]], "sites_fractional": [["O", 0.3029, 0.7879, 0.3715], ["O", 0.061, 0.7054, 0.4163], ["Y", 0.7921, 0.54, 0.5381], ["O", 0.5214, 0.8668, 0.8327], ["Y", 0.9508, 0.1406, 0.8916], ["Be", 0.9761, 0.5961, 0.3701], ["Be", 0.0899, 0.507, 0.138], ["Y", 0.2234, 0.2855, 0.7576], ["O", 0.5752, 0.1452, 0.3177], ["Y", 0.105, 0.2069, 0.2037], ["O", 0.7649, 0.0481, 0.5023], ["Y", 0.7134, 0.2208, 0.7072], ["Y", 0.4641, 0.8431, 0.0311], ["O", 0.9955, 0.7809, 0.066], ["Be", 0.4409, 0.6023, 0.2203], ["Y", 0.8099, 0.6894, 0.0459], ["Be", 0.108, 0.8098, 0.4954], ["O", 0.5204, 0.2877, 0.0367], ["O", 0.1668, 0.1478, 0.3797], ["Be", 0.0609, 0.0492, 0.4307], ["O", 0.7713, 0.8254, 0.8233], ["Be", 0.2925, 0.0208, 0.8197], ["O", 0.6149, 0.0465, 0.7301], ["Be", 0.5309, 0.011, 0.8428], ["O", 0.8276, 0.6135, 0.365], ["O", 0.7609, 0.4205, 0.7795], ["Be", 0.8812, 0.0602, 0.5959], ["Y", 0.4389, 0.7073, 0.5001], ["O", 0.8037, 0.7795, 0.2093], ["O", 0.6818, 0.3713, 0.3619], ["O", 0.0092, 0.1108, 0.5442], ["O", 0.1349, 0.9071, 0.1967], ["O", 0.5253, 0.8867, 0.5258], ["Be", 0.336, 0.5451, 0.688], ["O", 0.3056, 0.9446, 0.9448], ["O", 0.4073, 0.107, 0.8112], ["O", 0.1201, 0.7751, 0.6295], ["O", 0.2801, 0.1239, 0.1599], ["O", 0.048, 0.3158, 0.8909], ["Y", 0.4405, 0.0486, 0.6243], ["Y", 0.9641, 0.7562, 0.7581], ["Y", 0.1009, 0.9834, 0.6619], ["Y", 0.1183, 0.5736, 0.5779], ["Y", 0.6028, 0.9495, 0.3458], ["O", 0.7667, 0.2157, 0.9082], ["O", 0.9422, 0.006, 0.3584], ["O", 0.2156, 0.5756, 0.748], ["O", 0.4972, 0.6719, 0.3216], ["Y", 0.9957, 0.2997, 0.509], ["O", 0.3916, 0.0785, 0.4408], ["Y", 0.3786, 0.1506, 0.0025], ["Be", 0.4023, 0.7727, 0.2759], ["Y", 0.7052, 0.3829, 0.9807], ["O", 0.8197, 0.9845, 0.9948], ["O", 0.7425, 0.0261, 0.2242], ["O", 0.1408, 0.9388, 0.4693], ["O", 0.5369, 0.0282, 0.9872], ["O", 0.0812, 0.3829, 0.6597], ["Y", 0.2967, 0.7564, 0.79], ["Be", 0.2912, 0.1857, 0.4468], ["O", 0.3987, 0.4232, 0.7359], ["Y", 0.1424, 0.7252, 0.2415], ["O", 0.1532, 0.6071, 0.063], ["Y", 0.8436, 0.4346, 0.2556], ["O", 0.5646, 0.2284, 0.5375], ["O", 0.9779, 0.9439, 0.8408], ["O", 0.2734, 0.3182, 0.9483], ["O", 0.8001, 0.3168, 0.5463], ["Y", 0.4104, 0.4649, 0.9694], ["O", 0.9476, 0.2757, 0.3146], ["O", 0.9491, 0.6212, 0.9069], ["O", 0.2916, 0.9413, 0.7054], ["Y", 0.6971, 0.873, 0.6292], ["Be", 0.0576, 0.6884, 0.9773], ["O", 0.0227, 0.5577, 0.2411], ["O", 0.0209, 0.094, 0.0733], ["Be", 0.1425, 0.3422, 0.9859], ["O", 0.4539, 0.8956, 0.2276], ["O", 0.3943, 0.2865, 0.3772], ["O", 0.8009, 0.5071, 0.0878], ["Y", 0.9534, 0.4619, 0.8002], ["Be", 0.6616, 0.34, 0.4963], ["Be", 0.2817, 0.6558, 0.053], ["Y", 0.5346, 0.3243, 0.2324], ["Be", 0.49, 0.1808, 0.4172], ["Be", 0.8536, 0.9409, 0.4542], ["Be", 0.8478, 0.9216, 0.8857], ["O", 0.6047, 0.4523, 0.564], ["O", 0.165, 0.0992, 0.8187], ["O", 0.4311, 0.6559, 0.6895], ["Y", 0.9122, 0.9371, 0.1794], ["Be", 0.6419, 0.8165, 0.8808], ["O", 0.2905, 0.2221, 0.5844], ["O", 0.937, 0.5942, 0.6617], ["Y", 0.7792, 0.1719, 0.3445], ["O", 0.128, 0.7691, 0.8854], ["O", 0.9828, 0.4844, 0.4541], ["O", 0.635, 0.7632, 0.0023], ["O", 0.8755, 0.1292, 0.7126], ["O", 0.759, 0.8385, 0.4219], ["Be", 0.7902, 0.7411, 0.3342], ["Y", 0.2781, 0.9844, 0.3102], ["O", 0.1086, 0.3785, 0.1092], ["O", 0.9032, 0.9122, 0.6025], ["O", 0.3393, 0.6987, 0.1689], ["Y", 0.1197, 0.9321, 0.9956], ["O", 0.6862, 0.6787, 0.6252], ["O", 0.4473, 0.4876, 0.1607], ["Y", 0.4182, 0.3751, 0.5446], ["Y", 0.5913, 0.5451, 0.734], ["Y", 0.6928, 0.1126, 0.0589], ["O", 0.5818, 0.5119, 0.9167], ["O", 0.733, 0.281, 0.1599], ["O", 0.3143, 0.5403, 0.5359], ["O", 0.3668, 0.6666, 0.9546]]}, "run_times": ["r²SCAN and HSE06 on the channel's crystal in our DFT code (4 atoms): 11 s on 16 vCPUs (Intel Xeon).", "melt, quench and vibrations of the glass with PET-MAD, 6 runs (115 atoms): 3,031 to 3,134 s each on 4 vCPUs (AMD EPYC).", "r²SCAN relaxation of the glass in our DFT code, 6 runs (115 atoms): 94 to 575 s each on 16 vCPUs (AMD EPYC, Intel Xeon).", "levels of the glass in our DFT code, once with HSE06 and twice with dielectric-dependent PBE0, 6 runs (115 atoms): 187 to 398 s each on 16 vCPUs (AMD EPYC, Intel Xeon).", "melt and quench of the insulator on the channel with PET-MAD, 10 runs (292 atoms): 877 to 1,833 s each on 16 vCPUs (AMD EPYC, Intel Xeon).", "r²SCAN relaxation of the stack in our DFT code, 10 runs (382 atoms): 341 to 875 s each on 16 vCPUs (AMD EPYC, Intel Xeon)."]}